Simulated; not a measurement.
{"formula": "In3AsP2", "space_group": "Cc", "property": "point defect", "of": {"defect": "Si on P's site", "site": ["P", "4a", 0.3819, 0.2517, 0.6285]}, "method": {"name": "r²SCAN+rVV10 supercell at one k-point, searched from several starting structures in PBEsol, corrected for its size, and set against HSE06's band edges", "program": "VASP 6.6.1, with our DFT code for the band edges and the permittivity, and pydefect 0.10.1 for the correction", "known_error": "Twenty-four acceptors' levels were 0.26 eV from measured ones on average, and mostly too deep; formation energies were 0.5 eV off for Schottky and Frenkel pairs, nearly all in halides, and a like calculation of neutral oxygen vacancies was 0.8 eV off."}, "notes": ["Only the nearest neighbours are listed, so longer bonds may be left out."], "caution": "Some of these results are doubtful; see the notes after them.", "values": {"host_band_gap_eV": 1.07, "stable_charges": [0, -1], "transition_levels": [{"charges": "0/-1", "above_valence_band_eV": 0.03, "below_conduction_band_eV": 1.04, "kind": "shallow acceptor"}], "formation_energy_with_fermi_level_at_valence_band_top_eV": {"0": 1.41, "-1": 1.44}, "formation_energy_with_fermi_level_in_mid_gap_eV": 0.91, "growth_for_these_energies": {"favours_the_defect": "most", "chemical_potentials_from_elements_at_0_K_eV": {"Si": 0.0, "P": -0.7}, "in_equilibrium_with": ["elemental In", "elemental Si", "solid InAs from the Materials Project"]}}, "structure": {"cell": {"a": 7.286, "b": 12.624, "c": 7.284, "beta": 109.45}, "sites": [["In", "4a", 0, 0.083, 0], ["In", "4a", 0.0097, 0.2459, 0.5008], ["In", "4a", 0.0118, 0.4124, 0.0086], ["As", "4a", 0.3821, 0.0842, 0.1275], ["P", "4a", 0.3819, 0.2517, 0.6285], ["P", "4a", 0.3825, 0.417, 0.1282]], "relaxed_in": "r²SCAN+rVV10", "starting_structure": "a calculated one from the Alexandria database"}, "ground_state": {"method": "r²SCAN+rVV10", "program": "our DFT code", "energy_above_hull_meV_per_atom": 2, "magnetic_order": "none"}, "notes_on_the_results": {"notes": ["Charges from +1 to −3 were calculated, in a supercell of 48 atoms whose images lie 11.1 Å apart. There, at one mean-value k-point, away from Γ, VASP relaxed 15 defect structures with PBEsol, and then, with r²SCAN+rVV10, the best at each charge that the defect held. A relaxation stops, often at its first step in the second functional, once it is predicted to gain under 4 meV more in the first or 8 meV in the second, and that gain is counted. One that runs out of steps may have up to 50 meV left. The size correction (after Kumagai and Oba) uses a static permittivity of 13.4. Of two sites it is on the one that is lowest at a charge of −1, by 0.00 eV in PBEsol. Its other charges were started only there, and on another site its levels may differ.", "Aligned by the mean electrostatic potential, HSE06's valence-band top lies 0.20 eV below r²SCAN+rVV10's, and its conduction-band bottom 0.13 eV above r²SCAN+rVV10's, whose gap is 0.74 eV with the supercell's settings. Unless it is said below, a deep level stays put while those edges move, so its depth changes by that edge's shift.", "The level (0/−1) is shallow: no deeper state of its hole was found by a search that began in PBEsol, and a hydrogen-like model with a calculated band mass of 0.35 free-electron masses binds it by roughly 0.027 eV.", "At a charge of −1, it has 4 In at 2.53 Å, where P had 4 In at 2.55 Å.", "These energies put the crystal 2 meV per atom above its competing phases of other formulas, which is within the functional's error, so it is taken as level with them, which narrows the chemical potentials' range or fixes them.", "With the Fermi level at the valence-band top, the formation energy is 2.32 eV at a charge of +1. By these runs that charge is never stable, and in a larger cell the defect may not keep it.", "The remaining notes are on the crystal's structure and ground state.", "At its size, the gap in r²SCAN+rVV10 is typically 20 to 40% too narrow, by our tests, and can be under half the real one."]}, "run_times": {"this_property": ["Our DFT code, r²SCAN single point, 2 runs (12 atoms): 7 s (36 k-points) and 27 s (5×5×5 k-mesh) on 4 vCPUs.", "Our DFT code, r²SCAN single point with band energies, 2 runs (12 atoms): 12 s (4×4×4 k-mesh, bands at 4 k-points) and 39 s (80 k-points, bands at 129 k-points) on 4 vCPUs.", "Our DFT code, r²SCAN single point with band energies (12 atoms, 80 k-points, bands at 5 k-points): 8 s on 16 vCPUs (Intel Xeon).", "Our DFT code, HSE06 single point (12 atoms, 60 k-points): 3.5 min on 16 vCPUs (Intel Xeon).", "Our DFT code, r²SCAN DFPT Γ-point phonons, permittivity and Born charges with their ground state (12 atoms, 5×5×5 k-mesh, further k-points of its own for the field's response): 2.0 min on 16 vCPUs (AMD EPYC).", "pydefect, finite-size charge corrections, 14 runs: 2 s each on 4 vCPUs, summing to 28 s.", "Its runs, timed or not, include those on the perfect crystal, and any on an element, but not those behind its hull of competing phases."]}}